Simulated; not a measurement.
{"formula": "Mn2Ga2S5", "space_group": "P-3m1", "property": "Raman spectrum", "method": {"name": "harmonic modes at Γ, from force constants by displacements in r²SCAN+rVV10", "program": "The DFT code, with our own scripts for the modes and their symmetries", "known_error": "In our tests on 11 magnets with a gap, ten of them with a U, half of 62 measured Raman lines were met within 1.2%, and nine in ten within 3.8%."}, "notes": ["Only a few kinds of bond are examined in naming a mode's motion, so it may also stretch others.", "The magnetic order has less symmetry than the atoms, and the modes are averaged over its domains, so any splitting that it causes is left out.", "Scattering by magnons is left out.", "The remaining notes are on the crystal's structure and ground state.", "Without a U, the gap in r²SCAN+rVV10 of a compound with moments on an open d shell can be several times too narrow.", "r²SCAN+rVV10 can choose the wrong magnetic order, or give one to a crystal that really has none."], "caution": "Some of these results are doubtful; see the notes after them.", "structure": {"cell": {"a": 3.671, "c": 15.217}, "sites": [["Mn", "2d", "1/3", "2/3", 0.0985], ["Ga", "2d", "1/3", "2/3", 0.6698], ["S", "1a", 0, 0, 0], ["S", "2d", "1/3", "2/3", 0.3958], ["S", "2d", "1/3", "2/3", 0.8136]], "relaxed_in": "r²SCAN+rVV10", "starting_structure": "a calculated one from the Materials Project"}, "values": {"lines_allowed_by_symmetry": 8, "strongest_line_cm-1": null, "strongest_line_percent_of_area": null, "strongest_line_efficiency_1e-9_per_cm_per_sr": null, "total_efficiency_1e-9_per_cm_per_sr": null, "lines": [{"frequency_cm-1": 40, "symmetry": "Eg", "kinetic_energy_and_motion": "Ga 66%, S 31%"}, {"frequency_cm-1": 78, "symmetry": "Eg", "kinetic_energy_and_motion": "Mn 61%, S 34%"}, {"frequency_cm-1": 87, "symmetry": "A1g", "kinetic_energy_and_motion": "Ga 49%, S 40%"}, {"frequency_cm-1": 208, "symmetry": "A1g", "kinetic_energy_and_motion": "Mn 85%"}, {"frequency_cm-1": 209, "symmetry": "Eg", "kinetic_energy_and_motion": "S 63%, Mn 36%"}, {"frequency_cm-1": 280, "symmetry": "Eg", "kinetic_energy_and_motion": "S 71%, Ga 29%; stretches Ga–S"}, {"frequency_cm-1": 310, "symmetry": "A1g", "kinetic_energy_and_motion": "S 80%, Ga 17%"}, {"frequency_cm-1": 447, "symmetry": "A1g", "kinetic_energy_and_motion": "S 70%, Ga 28%; stretches Ga–S"}], "optical_modes_by_where_symmetry_allows_them": {"Raman": "4A1g + 4Eg", "infrared": "4A2u + 4Eu"}}, "ground_state": {"method": "r²SCAN+rVV10", "program": "dft", "energy_above_hull_meV_per_atom": 14, "magnetic_order": "antiferromagnetic"}, "notes_on_the_results": {"notes": ["Those differ slightly, which adds to the error of any difference between the runs, and can by itself fail a check.", "The lines' areas aren't calculated. The DFT code gives a magnet's only in a GGA, and in PBEsol without a U this one has no gap, or almost none.", "A separate calculation of its harmonic spectrum, by frozen waves, found no imaginary mode at its own wavevectors.", "The remaining notes are on the crystal's structure and ground state.", "In its magnetic order, a distortion shifts atoms by up to 0.03 Å, which is averaged out in the structure that is given."]}, "run_times": {"this_property": ["r²SCAN+rVV10 finite-difference Γ-point phonons with their ground state (18 atoms, 75 k-points, spin-polarised): 27 min on 16 vCPUs (AMD EPYC).", "r²SCAN+rVV10 finite-difference Γ-point phonons with their ground state (18 atoms, 320 k-points, spin-polarised): 17 min on 16 vCPUs (AMD EPYC).", "PBEsol single point (18 atoms, 36 k-points, spin-polarised): 12 s on 4 vCPUs (AMD EPYC).", "Together these used 12 vCPU-hours."]}}